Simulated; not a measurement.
{"formula": "Ba2TiTaS6", "space_group": "R-3m", "property": "elastic stiffness", "method": {"name": "r²SCAN, from the stresses under small strains with the atoms relaxed, at 0 K", "program": "dft", "known_error": "In our tests of r²SCAN on semiconductors and insulators without moments, the bulk modulus was typically 6% from the measured one (167 crystals), and the shear modulus 4%, mostly too high (57). The strained cells have tetrahedra with Blöchl's correction."}, "notes": ["The values leave out spin–orbit coupling."], "caution": "Some of these results are doubtful; see the notes after them.", "structure": {"cell": {"a": 6.875, "c": 34.108}, "sites": [["Ba", "6c", 0, 0, 0.1224], ["Ba", "6c", 0, 0, 0.2941], ["Ti", "6c", 0, 0, 0.4188], ["Ta", "3a", 0, 0, 0], ["Ta", "3b", 0, 0, 0.5], ["S", "18h", 0.1661, 0.8339, 0.2092], ["S", "18h", 0.1668, 0.8332, 0.6257]], "relaxed_in": "r²SCAN", "starting_structure": "a calculated one from the Alexandria database"}, "values": {"bulk_modulus_GPa": null, "shear_modulus_GPa": null, "young_modulus_GPa": null, "poisson_ratio": null, "elastically_stable": null, "elastic_constants_GPa": null, "density_g_per_cm3": 4.97}, "ground_state": {"method": "r²SCAN", "program": "dft", "energy_above_hull_meV_per_atom": 30, "magnetic_order": "none"}, "notes_on_the_results": {"notes": ["A strain of about 1% moves atoms by up to 0.27 Å, too far for the stresses to be taken as linear in it, so there are no reliable elastic constants. The crystal is very soft along that motion, or unstable. Atoms of the site S2, counting that element's sites in the structure's order, move furthest, one of them roughly along [1−2−1], under the strain ε₃ = −1%, ε₄ = −0.8%, ε₅ = +1.3% (x along a and y in the plane of a and b).", "A linear fit to the stresses all the same gives, in GPa, C₁₁ = 100, C₁₂ = 41.2, C₁₃ = 32.0, C₃₃ = 128, C₄₄ = −30.1, C₁₄ = 9.0 (atoms relaxed under strains of about 1%, x along a and y in the plane of a and b). By those the crystal would be mechanically unstable, but such a fit can't show that it is. These numbers may be far off, and don't count as results.", "The remaining notes are on the crystal's structure and ground state.", "The crystal lies 30 meV per atom above another structure of this formula, one from our own calculations in space group P-3m1.", "In r²SCAN, a gap as narrow as this crystal's is often half the real one, or less."]}, "run_times": {"this_property": ["r²SCAN relaxation in a fixed cell for the elastic constants, 4 runs (20 atoms, 10×10×10 k-mesh): from 2.1 min (8 steps) to 3.5 min (9 steps) on 16 vCPUs (AMD EPYC), summing to 12 min."]}}